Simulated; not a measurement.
{"formula": "Pb7Bi4Se13", "space_group": "C2/m", "property": "relaxed structure and ground state", "method": {"name": "OFR2", "program": "VASP 6.6.1", "in_general": "The crystal is relaxed with density functional theory in VASP, a plane-wave PAW code, using OFR2, a meta-GGA functional that takes the density's Laplacian in place of the orbitals' kinetic energy, with spin. DFT starts from a learned potential's guess (PET-MAD or PET-OMat) where that lies near the starting structure, and from the starting structure too where the guess goes far. A few collinear magnetic orders are tried wherever a moment survives, and the relaxation keeps the starting symmetry unless such an order lowers it. All this is at 0 K, for perfectly ordered crystals, without zero-point energy, spin–orbit coupling, a Hubbard U or long-range dispersion forces. VASP gives the energies, forces and stresses, and our own optimiser moves the atoms and the cell, with the stress corrected for the finite cutoff. In our tests 14 of 17 magnets with up to four atoms gave a result, for 4 to 38 core-hours each, and most larger ones hadn't after three hours on 16 CPUs. Its stress missed its energy's slope by enough to move the volumes of elemental H, Mn and Fe by 4 to 5%, and its forces on Zr were noisy by up to 0.08 eV/Å. Two elements that it doesn't take here converged in it to energies that seem too low by over 0.1 eV per atom, and a compound could do the same.", "caveats": ["Spin–orbit coupling, which is left out, may narrow or close this gap. In our tests on 266 insulators with bismuth, pooled over methods from PBE and r²SCAN to hybrids and G₀W₀, it took 0.45 eV off the gap in the median, and up to 1.7.", "In our tests this functional took one or more elements, which it isn't run on, to energies that seem too low by over 0.1 eV per atom. A compound could do the same.", "The real crystal has Pb and Bi partly mixed. This is an ordered model of it."]}, "structure": {"cell": {"a": 14.025, "b": 4.207, "c": 23.518, "beta": 96.73}, "sites": [["Pb", "2a", 0, 0, 0], ["Pb", "4i", 0.1472, 0, 0.5413], ["Pb", "4i", 0.2619, 0, 0.2846], ["Pb", "4i", 0.4796, 0, 0.1633], ["Bi", "4i", 0.2574, 0, 0.914], ["Bi", "4i", 0.4405, 0, 0.6232], ["Se", "2d", 0, 0.5, 0.5], ["Se", "4i", 0.078, 0, 0.6521], ["Se", "4i", 0.1201, 0, 0.1177], ["Se", "4i", 0.1516, 0, 0.8065], ["Se", "4i", 0.208, 0, 0.4085], ["Se", "4i", 0.3669, 0, 0.04], ["Se", "4i", 0.3825, 0, 0.7317]], "relaxed_in": "OFR2", "starting_structure": "a calculated one from the Materials Project", "before_relaxation": {"space_group": "C2/m", "cell": {"a": 14.303, "b": 4.3, "c": 23.938, "beta": 97.31}, "sites": [["Pb", "2a", 0, 0, 0], ["Pb", "4i", 0.1465, 0, 0.542], ["Pb", "4i", 0.2673, 0, 0.2819], ["Pb", "4i", 0.4892, 0, 0.1632], ["Bi", "4i", 0.2515, 0, 0.9133], ["Bi", "4i", 0.4385, 0, 0.6227], ["Se", "2d", 0, 0.5, 0.5], ["Se", "4i", 0.0767, 0, 0.6525], ["Se", "4i", 0.1264, 0, 0.1182], ["Se", "4i", 0.1423, 0, 0.8068], ["Se", "4i", 0.2078, 0, 0.4104], ["Se", "4i", 0.3684, 0, 0.0399], ["Se", "4i", 0.3769, 0, 0.7303]]}}, "values": {"volume_Å3_per_atom": 28.71, "density_g_per_cm3": 7.98, "formation_energy_eV_per_atom": -0.523, "band_gap_eV": 0.63, "least_direct_gap_eV": 0.63, "magnetic_order": "none"}, "notes_on_the_results": {"notes": ["Relaxed Pb₇Bi₄Se₁₃: space group C2/m, 24 atoms in the primitive cell, 28.71 Å³ per atom, 7.98 g/cm³", "Neighbours: Pb1, Pb2 and Pb4 have 6 Se at 2.88 to 3.33 Å [PbSe₆ octahedron, uneven bonds, angles 84 to 99°]. Pb3 has 7 Se at 2.91 to 3.33 Å. Bi1 and Bi2 have 6 Se at 2.77 to 3.17 Å [BiSe₆ octahedron, uneven bonds, angles 84 to 94°]. Se1 has 4 Pb at 3.03 Å and 2 Bi at 3.11 Å. Se2 has 2 Bi at 2.88 Å and 3 Pb (1 at 2.88 and 2 at 3.30 Å). Se3 has 2 Bi at 2.87 Å and 3 Pb (1 at 3.07 and 2 at 3.15 Å). Se4 has 1 Bi at 2.78 Å and 4 Pb (2 at 2.94 and 2 at 3.33 Å). Se5 has 2 Bi at 2.99 Å and 4 Pb (2 at 3.06, 1 at 3.09 and 1 at 3.33 Å). Se6 has 3 Bi (2 at 3.01 and 1 at 3.17 Å) and 3 Pb (2 at 3.03 and 1 at 3.13 Å). Se7 has 1 Bi at 2.77 Å and 3 Pb (2 at 2.91 and 1 at 2.95 Å).", "DFT ends in this structure both from the starting structure and from a learned potential's guess.", "Formation energy: −0.523 eV per atom, from fcc Pb (space group Fm-3m), rhombohedral Bi (space group R-3m) and trigonal Se (space group P3_121).", "Magnetism: no moments survive from a start with parallel spins.", "Band gap (OFR2): 0.63 eV, direct, at the zone-boundary point k = (1, 0, −0.5). Spin–orbit coupling, which is left out, may narrow or close this gap. In our tests on 266 insulators with bismuth, pooled over methods from PBE and r²SCAN to hybrids and G₀W₀, it took 0.45 eV off the gap in the median, and up to 1.7. Here k is in the reciprocal axes of the conventional cell."]}, "run_times": {"this_calculation": ["The learned potential PET-MAD, first guess at the structure, which DFT may not use (24 atoms): 15 s on 4 vCPUs (AMD EPYC).", "VASP, OFR2 single point, 3 runs (24 atoms): from 7.5 min (12 k-points, spin-polarised, light settings) to 11 min (40 k-points) on 16 vCPUs (AMD EPYC), summing to 28 min.", "The learned potential PET-OMat, finite-difference Hessian to precondition DFT's relaxation, 2 runs (24 atoms): 15 s each on 4 vCPUs (AMD EPYC).", "VASP, OFR2 relaxation, 2 runs (24 atoms): 18 min (12 k-points, 6 steps) and 32 min (20 k-points, 5 steps) on 16 vCPUs (AMD EPYC).", "VASP, OFR2 single point with band energies (24 atoms, 40 k-points, bands at 148 k-points): 23 min on 32 vCPUs (AMD EPYC).", "Together these used 33 vCPU-hours."]}}